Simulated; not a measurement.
{"formula": "TaB2", "space_group": "I4_1/amd", "property": "barrier to an atom's migration", "of": {"atom": "B", "mechanism": "interstitial", "path": "the easiest that leads in all three directions"}, "method": {"name": "r²SCAN in a supercell, on paths from nudged elastic bands in the learned potential PET-MAD", "program": "The DFT code, with UPET 0.3.1 and ASE 3.30 for the paths", "known_error": ""}, "notes": ["The barrier is the least energy, above the lowest form of one isolated interstitial, at which the hops that were found join into one network in three directions. The energy to make the interstitial, its binding to other defects, and zero-point motion are left out.", "The supercell has 54 atoms and repeats every 8.6 Å, with the crystal's lattice held. The interstitial is neutral, since the crystal is a metal.", "The potential's own figures, the hops' lengths and the size corrections come from structures that the learned potential PET-MAD relaxed and DFT didn't. The potential was trained on r²SCAN.", "Each energy has its own size correction, for the strain between the defect and its periodic copies, which the potential finds in a cell of 324 atoms.", "The search follows a limited number of forms and hops, and can miss a lower path.", "Fixed settings of the search for hops, unless a run says otherwise: BFGS relaxes the defect's forms to 0.015 eV/Å or for 150 steps, whichever comes first. Each hop is first relaxed halfway along, in up to 5 of the roomiest ways past the atoms in between. Only hops that may bear on a barrier, and a few more, get a band, by one of those ways. Another way gets one only if its middle lies below that band's top, so a lower way can be missed. A band starts with 5 to 9 images between its ends, and has springs of 1 eV/Å² and the improved tangent. FIRE moves it to 0.3 eV/Å or for 25 steps, and then, with its top image climbing and looser limits for the others, to 0.04 eV/Å or for 80 steps. A band that passes a resting place is split there. A top image that hasn't settled is then moved on its own, by BFGS. A hop is given up if its ends relax to other places, if over 0.12 eV/Å is left on its top image, or if an atom jumps over 2.2 Å between images. In a larger cell BFGS relaxes each form and saddle to 0.01 eV/Å or for 110 steps, with a saddle kept from moving along its unstable mode, or along its band if none is found. It counts as lost there if its fastest atom's distance to one of its 4 nearest neighbours changes by over 0.3 Å. Any band still running 120 minutes into the search is stopped, and so is any relaxation at 180 minutes.", "Fixed settings of the denser bands in PET-MAD: up to 12 hops that still have no saddle, and may decide the easiest path or the barrier that was asked for, get such bands from two starts, and keep the lower. Those have 7 to 35 images between their ends, whatever number the run has set, and springs of 5 eV/Å². FIRE moves them whole for up to 250 steps, and only then do their top images climb, by BFGS. They are given up 220 minutes into the search, and in this potential the search's other two limits on time are 180 minutes longer than usual.", "Fixed settings of DFT's correction of a hop: it takes up to 10 quasi-Newton steps, which start from the potential's force constants and move no atom over 0.2 Å. They end once the next is predicted to change the energy by under 0.02 eV, or 0.06 after the last that is allowed, and that change is added. A saddle whose first forces reach 0.15 eV/Å (rms) is also tested by a step off it, if any step is left.", "The values leave out spin–orbit coupling."], "caution": "The crystal's structure or ground state is in some doubt; see the notes after the results.", "values": {"barrier_in_all_three_directions_eV": 1.02, "hops_calculated_in_DFT": [{"between": "form A and form D", "atoms_move_by_Å": [1.25, 0.89], "saddle_above_the_lowest_form_eV": 1.02}], "energy_above_the_lowest_form_eV": {"form A": 0.0, "form D": 1.0}, "neighbours_of_the_atom_that_moves_farthest": {"at_the_limiting_saddle": "2 B at 1.46 to 1.61 Å, 1 more B at 1.78 Å and 4 Ta at 2.16 to 2.48 Å", "nearest_other_atom_there": "B at 2.62 Å"}, "size_correction_in_the_barrier_eV": -0.02, "by_the_learned_potential_alone": {"barrier_in_all_three_directions_eV": 1.16, "energies_along_the_limiting_hop_without_size_correction_eV": [0.01, 0.32, 0.78, 0.91, 1.08, 1.18, 1.11], "limiting_hop_bows_by_Å": 0.0}}, "structure": {"origin_choice": 2, "cell": {"a": 3.189, "c": 10.739}, "sites": [["Ta", "4a", 0, 0.75, 0.125], ["B", "8e", 0, 0.25, 0.2917]], "relaxed_in": "r²SCAN", "starting_structure": "a calculated one from the Alexandria database"}, "ground_state": {"method": "r²SCAN", "program": "dft", "energy_above_hull_meV_per_atom": 75, "magnetic_order": "none"}, "notes_on_the_results": {"notes": ["As the potential relaxes it, without DFT, the interstitial can rest in several forms. Form A is at (0.23, 0.25, 0.29), with 2 B at 1.48 to 1.55 Å, 1 more B at 1.77 Å and 4 Ta at 2.17 to 2.38 Å. Form B, which is 0.25 eV higher, is at (0.00, 0.25, 0.09), with 4 B at 1.69 to 1.96 Å and 3 Ta at 2.00 to 2.31 Å. Form C, which is 0.40 eV higher, is at (0.00, 0.10, 0.02), with 4 B at 1.69 to 1.94 Å and 2 Ta at 1.98 Å. Form D, which is 1.06 eV higher, is at (0.00, 0.25, 0.38), with 2 B at 1.45 Å.", "The path also needs 1 other kind of hop, with a lower saddle, which this calculation left to the potential.", "On the potential's interstitial and saddle, r²SCAN found forces of 0.21 eV/Å (rms). Relaxing them in r²SCAN moved atoms by up to 0.04 Å. That took 1 step for the interstitial and 3 steps for the saddle.", "Of 14 candidate hops, the potential has a finished band for 12. The search dropped 1 of the 14 beforehand, for lying over about 5 eV halfway or for sliding to another resting place. With no correction for the cell's size, it has the limiting hop's top at 1.18 eV. The lowest hops that this calculation left to the potential are one from form A to form A, of 1.25 Å in the ac plane, with its top at 0.41 eV; one from form A to form B, of 1.69 Å in the bc plane, at 1.08 eV. Those with no finished band include one from form A to form A, of 0.74 Å along a, whose roughly relaxed middle lies at 0.01 eV.", "The easiest path, which crosses the crystal along a, or along a like direction in a separate row, takes 0.30 eV, by a calculation that rests partly on structures which only the potential relaxed.", "In the supercell the potential has 0.41 eV for the saddle that limits its own easiest path, and on the same structures, with no atom moved, a second potential, PET-OMat, has 0.47 eV.", "The remaining notes are on the crystal's structure and ground state.", "Another structure of this formula, a measured one (COD 1510838) in space group P6/mmm, lies 11 meV per atom below the crystal."]}, "run_times": {"this_property": ["The learned potential PET-MAD, relaxations and nudged elastic bands for an interstitial's hops, then single points of the smaller cell in PET-OMat (55 atoms, at least 12 paths, minima and saddles relaxed again with 325 atoms): 2.1 h on 16 vCPUs (AMD EPYC).", "The learned potential PET-MAD, finite-difference Hessian to precondition DFT's steps, 3 runs (55 atoms): 59 to 65 s each on 4 vCPUs (AMD EPYC), summing to 3.1 min.", "r²SCAN single point, 8 runs (55 atoms, 5×5×5 k-mesh): 16 s to 1.9 min each on 16 vCPUs, summing to 6.7 min.", "Together these used 36 vCPU-hours."]}}